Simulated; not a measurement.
{"formula": "Ti8CoAu3", "space_group": "P4/mmm", "property": "Mössbauer parameters", "of": {"nucleus": "197Au"}, "method": {"name": "r²SCAN", "program": "dft", "known_error": "Those of linear gold(I) were 11 to 38% too small, and those of square-planar gold(III) up to 1.9 mm/s off, most of all where the measured one is near zero. These runs use the DFT code's usual PAW data, as the ground state did."}, "notes": ["The hyperfine field rests on the calculated magnetic order, leaves out its orbital and dipolar parts, which can be as large, and isn't given as a value. It has hardly been tested at this nucleus, and may be several times off.", "Spin–orbit coupling is left out, which can move the gradients at and beside Au. In our tests it moved some heavy elements' by next to nothing, and Bi's in Bi₂Se₃ by over half.", "The gradients are those of the magnetic state, whose order, uneven filling of the orbitals or slight distortion can give a site a gradient or an asymmetry that the structure's symmetry forbids.", "The line was fitted to shifts from −1.47 to +2.45 mm/s, so one outside that range may be further off.", "The remaining notes are on the crystal's structure and ground state.", "r²SCAN puts the magnetic metals Cr, Fe and Co too low in energy beside many of their compounds, so one that has been made can seem unstable, most of all where that element is among its competing phases.", "r²SCAN can give a metal moments that are too large, or that the real one lacks, and can choose the wrong order."], "caution": "The crystal's structure or ground state is in some doubt; see the notes after the results.", "values": {"sites": {"Au1": {"isomer_shift_mm_per_s": null, "quadrupole_splitting_mm_per_s": -1.91, "Vzz_1e21_V_per_m2": -18.0, "asymmetry": 0, "Vzz_axis": "along c", "contact_hyperfine_field_T": null}, "Au2": {"isomer_shift_mm_per_s": null, "quadrupole_splitting_mm_per_s": -1.94, "Vzz_1e21_V_per_m2": -18.3, "asymmetry": 0, "Vzz_axis": "along c", "contact_hyperfine_field_T": null}}}, "structure": {"cell": {"a": 3.001, "c": 21.764}, "sites": [["Ti", "2g", 0, 0, 0.1535], ["Ti", "2g", 0, 0, 0.3279], ["Ti", "2h", 0.5, 0.5, 0.0687], ["Ti", "2h", 0.5, 0.5, 0.413], ["Co", "1a", 0, 0, 0], ["Au", "1b", 0, 0, 0.5], ["Au", "2h", 0.5, 0.5, 0.2413]], "relaxed_in": "r²SCAN", "starting_structure": "a guess, made by putting other elements into a structure that a learned potential had relaxed, and scaling its cell"}, "ground_state": {"method": "r²SCAN", "program": "dft", "energy_above_hull_meV_per_atom": 62, "magnetic_order": "antiferromagnetic", "kind_of_order_is_decided_in_this_method": false}, "notes_on_the_results": {"notes": ["The parameters are for atoms at rest. Velocities are for the γ ray of 77.3 keV. The splitting has the sign of eQVzz, for the ground level's tabulated quadrupole moment Q of +547 mb (Stone, IAEA, INDC(NDS)-0833, 2021). A site's number counts its element's sites in the structure's order.", "At Au1 the isomer shift comes out as +4.95 mm/s.", "At Au1 the calculation gives a contact hyperfine field of zero.", "At Au2 the isomer shift comes out as +5.02 mm/s.", "At Au2 the calculation gives a contact hyperfine field of size 1.6 T.", "By Löwdin's projections in the DFT code, Au1's d orbitals hold 9.60 electrons, and dxy + dx²−y² − (dxz + dyz)/2 − dz² is 0.00, with z along the axis of Vzz; Au2's d orbitals hold 9.60 electrons, and dxy + dx²−y² − (dxz + dyz)/2 − dz² is 0.00, with z along the axis of Vzz. These counts move charge from anions to cations, so they compare only between sites with like neighbours, and to about 0.03 electron. A positive imbalance makes Vzz more positive, but uneven p orbitals, which aren't counted, often outweigh it.", "The isomer shift is against a source in Pt, from the density at the nucleus by a straight line that is fitted to the measured shifts of 12 sites. It misses those by nearly a fifth of their range, so the shift isn't given as a value.", "The remaining notes are on the crystal's structure and ground state.", "The magnetic order is undecided, since the lowest states are too close to rank with confidence."]}, "run_times": {"this_property": ["r²SCAN single point with electric field gradients (24 atoms, 450 k-points, spin-polarised): 8.2 min on 16 vCPUs (Intel Xeon).", "r²SCAN single point with electric field gradients on a coarser k-mesh as a check (24 atoms, 256 k-points, spin-polarised): 2.1 min on 16 vCPUs (Intel Xeon).", "r²SCAN single point (24 atoms, 256 k-points, spin-polarised): 46 s on 16 vCPUs (AMD EPYC).", "Together these used 3.0 vCPU-hours."]}}